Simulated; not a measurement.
{"series": "CH3C(CH3)NCH*, on the clean faces of conductors", "what_changes": "the face", "about": "These values are gathered from the members' own records, and the series may have further members that aren't given here. A pair of members is compared in the methods that have both. The methods disagree on it if two put it in opposite orders, each by more than any stated margin, and it's otherwise too close to tell if one is within that margin. Signs are counted likewise. A percentage is null where the mean size is within the margin. Agreement between methods doesn't show that they're right.", "quantities": [{"quantity": "the energy of 4 CH4(g) + NH3(g) → CH3C(CH3)NCH* + 6 H2(g), in eV", "methods_and_checks": ["Plane-wave PAW DFT. rev-vdW-DF2 made the structures and vibrations, from starts that learned potentials proposed, and r²SCAN+rVV10, optB88-vdW and RPBE are single points on those structures. optB88-vdW is close kin to rev-vdW-DF2, so their agreement shows little, and RPBE has no dispersion, so it binds large fragments too weakly. A star marks what is adsorbed. Each fragment is alone in its cell on a clean face, where a film that grows is crowded and rough. Energies are electronic, with no zero-point energy unless they say so. Against 9 binding energies of H, O and small molecules on Ru, Rh and Ir, derived from measurements, the mean absolute error was 0.33 eV (29% of the mean size) in rev-vdW-DF2, 0.49 (43%) in r²SCAN+rVV10, 0.33 (29%) in optB88-vdW and 0.29 (25%) in RPBE. In rev-vdW-DF2, all of them were too strong. RPBE's error is mostly that of NH₃ and two alkanes, which it binds too weakly or not at all. In rev-vdW-DF2, 7 differences between them of over 0.2 eV (0.61 on average) were 25% off, and 100% had the right sign. So rev-vdW-DF2 missed our pass mark (0.2 eV and 25%, with differences under 50% off and 85% right in sign). Trends between faces are barely tested. No measured case had a halogen, a precursor or a large ligand, or was on Mo or a compound."], "members": [{"member": "CoSi₂(111)", "rev-vdW-DF2": 3.53, "r²SCAN+rVV10": 3.94, "optB88-vdW": 3.49, "RPBE": 4.98}, {"member": "NiAl(100)", "rev-vdW-DF2": 2.65, "r²SCAN+rVV10": 3.12, "optB88-vdW": 2.49, "RPBE": 4.07}, {"member": "NiSi(010)", "rev-vdW-DF2": 2.86, "r²SCAN+rVV10": 3.12, "optB88-vdW": 2.82, "RPBE": 4.76}, {"member": "NiSi(111)", "rev-vdW-DF2": 2.9, "r²SCAN+rVV10": 3.22, "optB88-vdW": 2.85, "RPBE": 4.4}], "agreement": {"margin": 0.05, "all methods but RPBE": {"on_each_member's_sign": {"agree": 4, "disagree": 0}, "on_each_pair's_order": {"agree": 4, "disagree": 0, "too_close_to_tell": 2}}, "all methods": {"on_each_member's_sign": {"agree": 4, "disagree": 0}, "on_each_pair's_order": {"agree": 4, "disagree": 1, "too_close_to_tell": 1}}, "r²SCAN+rVV10 against rev-vdW-DF2": {"on_each_member's_sign": {"agree": 4, "disagree": 0}, "on_each_pair's_order": {"agree": 4, "disagree": 0, "too_close_to_tell": 2}, "mean_difference": 0.365, "mean_absolute_difference_as_percent_of_the_mean_size": 12.2, "mean_absolute_difference_in_changes_between_members_as_percent_of_their_mean_size": 26.9}, "optB88-vdW against rev-vdW-DF2": {"on_each_member's_sign": {"agree": 4, "disagree": 0}, "on_each_pair's_order": {"agree": 5, "disagree": 0, "too_close_to_tell": 1}, "mean_difference": -0.0725, "mean_absolute_difference_as_percent_of_the_mean_size": 2.4, "mean_absolute_difference_in_changes_between_members_as_percent_of_their_mean_size": 13.8}, "RPBE against rev-vdW-DF2": {"on_each_member's_sign": {"agree": 4, "disagree": 0}, "on_each_pair's_order": {"agree": 5, "disagree": 0, "too_close_to_tell": 1}, "mean_difference": 1.57, "mean_absolute_difference_as_percent_of_the_mean_size": 52.5, "mean_absolute_difference_in_changes_between_members_as_percent_of_their_mean_size": 55.6}}}]}